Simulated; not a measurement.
{"series": "A molecule breaks one of a surface atom's bonds (the etchant: HF; the proton's relay: NH₃; the surface: α-cristobalite SiO₂(101) with 4.9 single silanols per nm²; the site: 1; the bond: to *CH₂ (a back bond); the atom's bonds to the solid: 1; the added atom: Si through CH₂)", "what_changes": "the atom's end groups", "about": "These values are gathered from the members' own records, and the series may have further members that aren't given here. A pair of members is compared in the methods that have both. The methods disagree on it if two put it in opposite orders, each by more than any stated margin, and it's otherwise too close to tell if one is within that margin. Signs are counted likewise. A percentage is null where the mean size is within the margin. Agreement between methods doesn't show that they're right.", "quantities": [{"quantity": "the adsorption energy, in eV", "methods_and_checks": ["Plane-wave PAW DFT on slabs in VASP 6.6.1, with no zero-point terms. A learned potential proposed the structures, r²SCAN+rVV10 converged them, and any other method is a single point on those. Where 17 saddles from the same search were set against experiments, mostly for small molecules on silicon and metals, r²SCAN+rVV10's energy from the gas was off by 0.38 eV on average (70% of their mean size), and too low in 16. Against seven measured activation energies of eliminations from silanes, halodisilanes and germanes in the gas, r²SCAN+rVV10 with zero-point terms was off by 0.18 eV on average (8%), and missed our mark on the changes between like reactions (0.28 eV off, or about 100% of their mean size). On those molecules ωB97M-V (7%) and CCSD(T) (5%) met our marks. The highest step of one atom's removal didn't predict the measured activation energies of eight whole etches of Si and SiO₂, and missed our mark. Three of those, all by halogens or their atoms, had a stage for which no path to a stable product was found, and the other five were off by 0.8 eV on average (about 80%). These checks, and any counts of repeated searches, are from calculations in our DFT code, another code. The quickest 26 of 28 steps that were searched afresh in both codes had the same sort of outcome, though in one a search found only a part of the path. Their r²SCAN+rVV10 barriers and other energies differed by a mean 0.018 eV (under 2%), and by at most 0.05 eV but for two reaction energies (0.13 and 0.28 eV), whose searches probably found different products. The other 2 weren't compared. RPBE has no dispersion term, so can put a state that dispersion binds, as it does a large adsorbed molecule, far too high. The methods' agreement is therefore also counted without it. A value “on a cluster” is a hybrid's on the slab, corrected to the named method on a cluster that is cut from it, and so isn't independent of that hybrid's."], "members": [{"member": "(CH₃)₃", "note": "Its own record lists a doubt.", "r²SCAN+rVV10": -1.63, "CCSD(T) on a cluster": -1.38, "HSE06-D3(BJ)": -1.55, "rev-vdW-DF2": -1.59, "RPBE": -1.03, "ωB97M-V on a cluster": -1.46}, {"member": "F(CH₃)₂", "note": "Its own record lists a doubt. In its adsorbed state a proton is shared or has passed to a base.", "r²SCAN+rVV10": -1.65, "CCSD(T) on a cluster": -1.34, "HSE06-D3(BJ)": -1.51, "rev-vdW-DF2": -1.57, "RPBE": -0.88, "ωB97M-V on a cluster": -1.42}, {"member": "F₂(CH₃)", "note": "Its own record lists a doubt. Its path starts with one bond already parted, for which no saddle was located. In its adsorbed complex a proton is shared or has passed to a base.", "r²SCAN+rVV10": -1.79, "CCSD(T) on a cluster": -1.49, "HSE06-D3(BJ)": -1.66, "rev-vdW-DF2": -1.67, "RPBE": -0.83, "ωB97M-V on a cluster": -1.59}, {"member": "F₃", "note": "Its own record lists a doubt. Its path starts with one bond already parted, for which no saddle was located. In its adsorbed complex a proton is shared or has passed to a base.", "r²SCAN+rVV10": -1.7, "CCSD(T) on a cluster": -1.4, "HSE06-D3(BJ)": -1.58, "rev-vdW-DF2": -1.62, "RPBE": -0.93, "ωB97M-V on a cluster": -1.49}], "agreement": {"margin": 0.03, "all methods but CCSD(T) on a cluster and RPBE and ωB97M-V on a cluster": {"on_each_member's_sign": {"agree": 4, "disagree": 0}, "on_each_pair's_order": {"agree": 4, "disagree": 0, "too_close_to_tell": 2}}, "all methods": {"on_each_member's_sign": {"agree": 4, "disagree": 0}, "on_each_pair's_order": {"agree": 1, "disagree": 4, "too_close_to_tell": 1}}, "HSE06-D3(BJ) against r²SCAN+rVV10": {"on_each_member's_sign": {"agree": 4, "disagree": 0}, "on_each_pair's_order": {"agree": 4, "disagree": 0, "too_close_to_tell": 2}, "mean_difference": 0.117, "mean_absolute_difference_as_percent_of_the_mean_size": 6.9, "mean_absolute_difference_in_changes_between_members_as_percent_of_their_mean_size": 35.8}, "rev-vdW-DF2 against r²SCAN+rVV10": {"on_each_member's_sign": {"agree": 4, "disagree": 0}, "on_each_pair's_order": {"agree": 4, "disagree": 0, "too_close_to_tell": 2}, "mean_difference": 0.08, "mean_absolute_difference_as_percent_of_the_mean_size": 4.7, "mean_absolute_difference_in_changes_between_members_as_percent_of_their_mean_size": 45.3}, "CCSD(T) on a cluster against r²SCAN+rVV10": {"on_each_member's_sign": {"agree": 4, "disagree": 0}, "on_each_pair's_order": {"agree": 4, "disagree": 0, "too_close_to_tell": 2}, "mean_difference": 0.29, "mean_absolute_difference_as_percent_of_the_mean_size": 17.1, "mean_absolute_difference_in_changes_between_members_as_percent_of_their_mean_size": 34.0}, "RPBE against r²SCAN+rVV10": {"on_each_member's_sign": {"agree": 4, "disagree": 0}, "on_each_pair's_order": {"agree": 1, "disagree": 4, "too_close_to_tell": 1}, "mean_difference": 0.775, "mean_absolute_difference_as_percent_of_the_mean_size": 45.8, "mean_absolute_difference_in_changes_between_members_as_percent_of_their_mean_size": 203.8}, "ωB97M-V on a cluster against r²SCAN+rVV10": {"on_each_member's_sign": {"agree": 4, "disagree": 0}, "on_each_pair's_order": {"agree": 4, "disagree": 0, "too_close_to_tell": 2}, "mean_difference": 0.202, "mean_absolute_difference_as_percent_of_the_mean_size": 12.0, "mean_absolute_difference_in_changes_between_members_as_percent_of_their_mean_size": 35.8}}}, {"quantity": "the reaction energy, in eV", "methods_and_checks": ["Plane-wave PAW DFT on slabs in VASP 6.6.1, with no zero-point terms. A learned potential proposed the structures, r²SCAN+rVV10 converged them, and any other method is a single point on those. Where 17 saddles from the same search were set against experiments, mostly for small molecules on silicon and metals, r²SCAN+rVV10's energy from the gas was off by 0.38 eV on average (70% of their mean size), and too low in 16. Against seven measured activation energies of eliminations from silanes, halodisilanes and germanes in the gas, r²SCAN+rVV10 with zero-point terms was off by 0.18 eV on average (8%), and missed our mark on the changes between like reactions (0.28 eV off, or about 100% of their mean size). On those molecules ωB97M-V (7%) and CCSD(T) (5%) met our marks. The highest step of one atom's removal didn't predict the measured activation energies of eight whole etches of Si and SiO₂, and missed our mark. Three of those, all by halogens or their atoms, had a stage for which no path to a stable product was found, and the other five were off by 0.8 eV on average (about 80%). These checks, and any counts of repeated searches, are from calculations in our DFT code, another code. The quickest 26 of 28 steps that were searched afresh in both codes had the same sort of outcome, though in one a search found only a part of the path. Their r²SCAN+rVV10 barriers and other energies differed by a mean 0.018 eV (under 2%), and by at most 0.05 eV but for two reaction energies (0.13 and 0.28 eV), whose searches probably found different products. The other 2 weren't compared. RPBE has no dispersion term, so can put a state that dispersion binds, as it does a large adsorbed molecule, far too high. The methods' agreement is therefore also counted without it. A value “on a cluster” is a hybrid's on the slab, corrected to the named method on a cluster that is cut from it, and so isn't independent of that hybrid's."], "members": [{"member": "(CH₃)₃", "note": "Its own record lists a doubt. It's to the lowest product found. The path's own is -1.31 eV in r²SCAN+rVV10.", "r²SCAN+rVV10": -1.37, "HSE06-D3(BJ)": -1.15, "rev-vdW-DF2": -1.26, "RPBE": -1.72}, {"member": "F(CH₃)₂", "note": "Its own record lists a doubt. In its adsorbed state a proton is shared or has passed to a base.", "r²SCAN+rVV10": -1.16, "CCSD(T) on a cluster": -1.1, "HSE06-D3(BJ)": -1.0, "rev-vdW-DF2": -1.1, "RPBE": -1.56, "ωB97M-V on a cluster": -1.08}, {"member": "F₂(CH₃)", "note": "Its own record lists a doubt. In its adsorbed complex a proton is shared or has passed to a base.", "r²SCAN+rVV10": -1.19, "CCSD(T) on a cluster": -1.14, "HSE06-D3(BJ)": -1.02, "rev-vdW-DF2": -1.1, "RPBE": -1.48, "ωB97M-V on a cluster": -1.1}, {"member": "F₃", "note": "Its own record lists a doubt. In its adsorbed complex a proton is shared or has passed to a base. It's to the lowest product found. The path's own is -1.02 eV in r²SCAN+rVV10.", "r²SCAN+rVV10": -1.07, "HSE06-D3(BJ)": -0.95, "rev-vdW-DF2": -1.0, "RPBE": -1.28}], "agreement": {"margin": 0.03, "all methods but RPBE and CCSD(T) on a cluster and ωB97M-V on a cluster": {"on_each_member's_sign": {"agree": 4, "disagree": 0}, "on_each_pair's_order": {"agree": 5, "disagree": 0, "too_close_to_tell": 1}}, "all methods": {"on_each_member's_sign": {"agree": 4, "disagree": 0}, "on_each_pair's_order": {"agree": 5, "disagree": 1}}, "HSE06-D3(BJ) against r²SCAN+rVV10": {"on_each_member's_sign": {"agree": 4, "disagree": 0}, "on_each_pair's_order": {"agree": 5, "disagree": 0, "too_close_to_tell": 1}, "mean_difference": 0.168, "mean_absolute_difference_as_percent_of_the_mean_size": 14.0, "mean_absolute_difference_in_changes_between_members_as_percent_of_their_mean_size": 33.3}, "rev-vdW-DF2 against r²SCAN+rVV10": {"on_each_member's_sign": {"agree": 4, "disagree": 0}, "on_each_pair's_order": {"agree": 5, "disagree": 0, "too_close_to_tell": 1}, "mean_difference": 0.0825, "mean_absolute_difference_as_percent_of_the_mean_size": 6.9, "mean_absolute_difference_in_changes_between_members_as_percent_of_their_mean_size": 18.3}, "RPBE against r²SCAN+rVV10": {"on_each_member's_sign": {"agree": 4, "disagree": 0}, "on_each_pair's_order": {"agree": 5, "disagree": 0, "too_close_to_tell": 1}, "mean_difference": -0.312, "mean_absolute_difference_as_percent_of_the_mean_size": 26.1, "mean_absolute_difference_in_changes_between_members_as_percent_of_their_mean_size": 67.7}, "CCSD(T) on a cluster against r²SCAN+rVV10": {"on_each_member's_sign": {"agree": 2, "disagree": 0}, "on_each_pair's_order": {"agree": 0, "disagree": 0, "too_close_to_tell": 1}, "mean_difference": 0.055, "mean_absolute_difference_as_percent_of_the_mean_size": 4.7, "mean_absolute_difference_in_changes_between_members_as_percent_of_their_mean_size": 33.3}, "ωB97M-V on a cluster against r²SCAN+rVV10": {"on_each_member's_sign": {"agree": 2, "disagree": 0}, "on_each_pair's_order": {"agree": 0, "disagree": 0, "too_close_to_tell": 1}, "mean_difference": 0.085, "mean_absolute_difference_as_percent_of_the_mean_size": 7.2, "mean_absolute_difference_in_changes_between_members_as_percent_of_their_mean_size": 33.3}}}]}